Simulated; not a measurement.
{"formula": "LiCrSi2O6", "space_group": "P2_1/c", "property": "surface energy and band edges", "of": {"face": "(1 0 0)", "terminations": ["2 O, with Si at 0.57 Å beneath it as cut", "O, with LiCr at 1.05 Å beneath it as cut"]}, "method": {"name": "r²SCAN+U (U = 1 eV on Cr) on a slab", "program": "dft"}, "notes": ["The cut parts a slightly buckled plane of atoms, and a face that ends in the whole plane can have very different values.", "The cut breaks 8.9 Li–O (2.15 to 2.31 Å), 4.4 Cr–O (1.92 Å) and 4.4 Si–O (1.64 Å) bonds per nm², for the two new faces together.", "The slab's two sides differ, so its energy and stress are their means, and any pair of numbers is in the order of the terminations.", "With a U, the d or f electrons at a face may have several states, and no other was sought.", "The slab is bare and stoichiometric. A learned potential (PET-OMat) chose its cut.", "The remaining notes are on the crystal's structure and ground state.", "In our tests on oxides, the gap in r²SCAN with a U missed measured ones by 0.5 eV on average, and was about as often too wide as too narrow.", "r²SCAN+U can choose the wrong magnetic order, or give one to a crystal that really has none."], "caution": "Some of these results are doubtful; see the notes after them.", "structure": {"cell": {"a": 9.194, "b": 8.604, "c": 5.235, "beta": 102.49}, "sites": [["Li", "4e", 0.2497, 0.008, 0.0176], ["Cr", "4e", 0.2502, 0.6574, 0.0193], ["Si", "4e", 0.05, 0.159, 0.2723], ["Si", "4e", 0.4484, 0.1598, 0.6954], ["O", "4e", 0.1099, 0.2298, 0.0246], ["O", "4e", 0.1177, 0.5119, 0.8083], ["O", "4e", 0.133, 0.6663, 0.2991], ["O", "4e", 0.368, 0.6651, 0.7376], ["O", "4e", 0.3741, 0.5039, 0.2342], ["O", "4e", 0.394, 0.217, 0.3931]], "relaxed_in": "r²SCAN+U (U = 1 eV on Cr)", "starting_structure": "a calculated one from the Materials Project", "slab": {"atoms": 120, "thickness_A": 26.9, "surface_cell": {"a": 5.23, "b": 8.6, "gamma": 90.0}}}, "values": {"mean_surface_energy_J_per_m2": null, "ionisation_energy_eV": null, "electron_affinity_eV": null}, "ground_state": {"method": "r²SCAN+U", "program": "dft", "energy_above_hull_meV_per_atom": 0, "magnetic_order": "antiferromagnetic"}, "notes_on_the_results": {"notes": ["As cut, the slab has an electric field inside, from a polar cut or from charge that passes between its sides, and it wasn't relaxed. Another termination of this face needn't have one. Such a field tilts a slab's levels, and makes its energy depend on its thickness. So its figures are unreliable, and none is given as a value."], "on_the_method": {"known_error": "None applies, since it gives no value."}}, "run_times": {"this_property": ["The learned potential PET-OMat, first guess at the structure, which DFT may not use (40 atoms): 16 s on 4 vCPUs (AMD EPYC).", "The learned potential PET-OMat, screening and relaxations of candidate slabs, 4 runs: from 3.3 min (at most 96 atoms, 1 face) to 31 min (at most 200 atoms, 12 faces) on 16 vCPUs (AMD EPYC), summing to 46 min.", "r²SCAN+U relaxation in a fixed cell, 6 runs (8 k-points, spin-polarised, cell with vacuum): from 2.1 min (80 atoms, 6 steps) to 6.5 min (120 atoms, 9 steps) on 16 vCPUs (Intel Xeon), summing to 22 min.", "r²SCAN+U single point, 14 runs (spin-polarised): from 21 s (40 atoms, 32 k-points) to 12 min (120 atoms, 12 k-points, cell with vacuum) on 16 vCPUs, summing to 36 min.", "r²SCAN+U single point with band energies, 5 runs (spin-polarised): from 16 s (40 atoms, 20 k-points, bands at 1 k-point) to 10 min (120 atoms, 12 k-points, bands at 22 k-points, cell with vacuum) on 16 vCPUs (Intel Xeon), summing to 28 min.", "HSE06 single point with band energies (40 atoms, 16 k-points, bands at 4 k-points, spin-polarised): 2.0 min on 16 vCPUs (Intel Xeon).", "HSE06 single point, 3 runs (80 atoms, spin-polarised, cell with vacuum): from 3.5 min to 7.3 min (both of those: 6 k-points) on 16 vCPUs, summing to 17 min.", "Together these used 40 vCPU-hours.", "These runs were for 4 cuts of its faces together."]}}